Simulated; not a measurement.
{"step": "CCHCHCHCHC* → CCHCHCHCC* + H*", "covered_by": "O*, 6 in the cell, or 5.8 a nm²", "face": "Ir(111)", "about": "Part of a network of reactions for the thermal atomic layer deposition of Ir on itself. The slab was cut from the crystal at rev-vdW-DF2's lattice (a = 3.859 Å), and is 11.1 Å thick, with its lowest 67% of atoms held. In rev-vdW-DF2's tests of this slab with Cl, CO and an adatom, a finer k-mesh than the energies' moved an energy of adsorption by up to 0.02 eV (1.0%), a wider cell (where the site was the same) by 0.05 eV (2.3%), and more held layers by 0.06 eV (2.9%), where the percentages are of those energies' mean size.", "method": "Plane-wave PAW DFT in our DFT code. rev-vdW-DF2 made the structures and vibrations, from starts that learned potentials proposed, and r²SCAN+rVV10, optB88-vdW and RPBE are single points on those structures. optB88-vdW is close kin to rev-vdW-DF2, so their agreement shows little. RPBE has no dispersion, so it binds large fragments too weakly, to the slab and to each other. A star marks what is adsorbed. Energies are electronic, with no zero-point energy unless they say so. PET-MAD ran with D3 dispersion. The slab is Ir96, with its lowest 64 atoms held, in a cell of 1.03 nm² by 30 Å, with a dipole correction. Its k-mesh is 2×2 shifted for structures and 3×3 shifted for energies, which are extrapolated from a Gaussian smearing of 0.2 eV. Each energy had a search for lower electronic states. rev-vdW-DF2's also tested for a magnet, and the other methods have spin only where it found one. In a bond or a structure the slab's atoms are marked (s) and the layer's (l), and z is from the slab's highest atom under the layer alone. Atoms count as bonded within 1.22 times the sum of their covalent radii plus 0.1 Å, and hollows of different stacking aren't told apart. Wavenumbers are with the slab held still, so by the reduced mass the stretch of a bond to one of its atoms is too low, by up to about half where that atom is much the lighter. The layer is held still too, so the stretch of a heavy atom's bond to one of its light atoms can be several times too low. The layer's copies are spectators, and whatever the equation names is added to them. Every structure has that same count, which stay whole on the slab but are arranged anew, and its energy is taken against the layer alone, as its own search arranged it, which needn't be the lowest way. What is added can squeeze the spectators into the rest of a small cell, which can cost more than on a wide face at this coverage. Only a metal atom that is added, bare or in a complex, may bond to spectators, and not if one of its ligands is their like. Any other bond to one counts as another species, and so as another step. Whether such a layer would form, or last at a process's temperature, isn't tested here. Each reactant and product is at its lowest found, in a cell of its own with the whole layer.", "the_layer_alone_in_rev-vdW-DF2": {"copies_by_their_bonds": {"O to 3 Ir": 6}}, "search": "The learned potential PET-MAD began 18 scans and 40 guesses with the bonds half made, tried tops in 64 further arrangements of the spectators, and refined the lowest. DFT tried 3 of its lowest paths, and a lower one may exist. Moves between sites, of the spectators too, are taken to be faster than the step.", "known_errors": ["Against 15 barriers of small molecules on Ru, Rh, Ir and NiAl, derived from measurements (three are those of functionals that match molecular beams, one of them RPBE), the mean absolute error was 0.41 eV (46% of the mean size) in rev-vdW-DF2, 0.50 (55%) in r²SCAN+rVV10, 0.35 (39%) in optB88-vdW and 0.16 (18%) in RPBE. On average rev-vdW-DF2 put the 7 from the gas 0.56 eV (77%) too low, the 5 splittings on the surface 0.29 eV (31%) too low and the 3 recombinations 0.28 eV (22%) too high. In rev-vdW-DF2, 29 differences between them of over 0.2 eV (0.87 on average) were 58% off, and 86% had the right sign. So rev-vdW-DF2 missed our pass mark (0.2 eV and 25%, with differences under 50% off and 85% right in sign). RPBE met it. Trends between faces are barely tested. No measured case had a halogen, a precursor or a large ligand, or was on Mo or a silicide.", "That check is of clean faces. Among spectators only two values were checked, water's binding among O on Ru and CO's barrier to burning among O on Rh (with 0.44 of a layer, against the measured 0.5), and the mean absolute error was 0.18 eV (20% of the mean size) in rev-vdW-DF2, 0.33 (37%) in r²SCAN+rVV10, 0.18 (21%) in optB88-vdW and 0.27 (30%) in RPBE. These are too few for a pass.", "A lower arrangement may exist. A fragment that is no step's reactant has seldom had such a start.", "Of 161 random states and tops on covered faces, a search twice as long from another seed found one lower by over 0.1 eV for 29 (18%), by 1.12 eV at most, and only a higher one for 25. It found one for 1 of the 2 that had none.", "In 14 random cases with no spin in the narrower cells, VASP's r²SCAN+rVV10 gave the saddles' heights over their two ends within 0.008 eV of this program's on average (1.0% of their mean size), and 0.04 eV at worst."], "outcome": "The top is a saddle that was converged on DFT's forces, with a negative curvature along its mode. DFT relaxations from its two sides gave the structures before and after it. Those could stop at 0.05 eV/Å, so either may be a shelf and no true minimum.", "top_above_the_reactants_eV": {"covered": {"rev-vdW-DF2": 1.75, "r²SCAN+rVV10": 1.67, "optB88-vdW": 1.88, "RPBE": 1.97, "range": "0.30 eV, 17% of their mean size (0.21 eV without RPBE)"}, "clean": {"rev-vdW-DF2": 1.58, "r²SCAN+rVV10": 1.74, "optB88-vdW": 1.5, "RPBE": 1.29}}, "top_above_the_products_eV": {"covered": {"rev-vdW-DF2": 1.35, "r²SCAN+rVV10": 1.43, "optB88-vdW": 1.41, "RPBE": 1.38, "range": "0.08 eV, 6% of their mean size (0.08 eV without RPBE)"}, "clean": {"rev-vdW-DF2": 1.11, "r²SCAN+rVV10": 1.19, "optB88-vdW": 1.16, "RPBE": 1.16}}, "reaction_energy_eV": {"covered": {"rev-vdW-DF2": 0.4, "r²SCAN+rVV10": 0.24, "optB88-vdW": 0.47, "RPBE": 0.59, "range": "0.35 eV, 82% of their mean size (0.23 eV without RPBE)", "signs": "agree"}, "clean": {"rev-vdW-DF2": 0.47, "r²SCAN+rVV10": 0.55, "optB88-vdW": 0.34, "RPBE": 0.12}}, "rise_of_the_top_from_the_clean_face_eV": {"rev-vdW-DF2": 1.31, "r²SCAN+rVV10": 1.33, "optB88-vdW": 1.33, "RPBE": 1.44, "range": "0.13 eV, 10% of their mean size (0.02 eV without RPBE)", "signs": "agree"}, "rates": {"about": "By transition-state theory, at kT/h over the highest in free energy of the top and the two sides, with no tunnelling, diffusion or count of equivalent paths. Where two fragments meet, a constant is per site, and is to be multiplied by both coverages. The adsorbate's atoms vibrate harmonically on a rigid slab, with imaginary modes and those under 50 cm⁻¹ raised to that, which understates the entropy of what is loosely bound. They leave out the layer's own vibrations and the entropy of its arrangements.", "°C": [200, 300, 400], "forward": {"rev-vdW-DF2_zero_point_change_to_the_top_eV": -0.16, "rev-vdW-DF2_prefactor_over_the_top_at_300_°C_per_s": "4.1e+12", "log10_rate_constant_per_s": {"rev-vdW-DF2": [-4.4, -1.4, 0.8], "r²SCAN+rVV10": [-3.6, -0.7, 1.3], "optB88-vdW": [-5.8, -2.5, -0.2], "RPBE": [-6.7, -3.3, -0.9], "range": [3.1, 2.6, 2.2], "range_without_RPBE": [2.2, 1.8, 1.5]}}, "backward": {"rev-vdW-DF2_zero_point_change_to_the_top_eV": -0.07, "rev-vdW-DF2_prefactor_over_the_top_at_300_°C_per_s": "8.8e+12", "log10_rate_constant_per_s": {"rev-vdW-DF2": [-0.8, 1.7, 3.4], "r²SCAN+rVV10": [-1.6, 1.0, 2.8], "optB88-vdW": [-1.4, 1.2, 3.0], "RPBE": [-1.1, 1.4, 3.2], "range": [0.8, 0.7, 0.6], "range_without_RPBE": [0.8, 0.7, 0.6]}}}, "in_rev-vdW-DF2": {"apart": {"CCHCHCHCHC*": "C to 3 Ir (×2)", "CCHCHCHCC*": "C to 3 Ir (×2); C to 1 Ir", "H*": "H to 1 Ir"}, "along_the_path": {"before": {"eV_against_the_top_on_the_structures_mesh": -0.57, "parting_C2–H3_Å": 1.1, "bonded": "C to 3 Ir (×2); C to 1 Ir"}, "top": {"eV_against_the_top_on_the_structures_mesh": 0.0, "parting_C2–H3_Å": 1.56, "bonded": "C to 3 Ir (×2); C to 1 Ir; H to 1 Ir"}, "after": {"eV_against_the_top_on_the_structures_mesh": -0.89, "parting_C2–H3_Å": 3.06, "bonded": "C to 3 Ir (×2); C to 1 Ir; H to 1 Ir"}}, "at_the_top": {"bonds_to_the_slab_Å": {"C1–Ir(s)": [1.97, 2.05, 2.17], "C2–Ir(s)": [2.15], "H3–Ir(s)": [1.65], "C10–Ir(s)": [2.03, 2.03, 2.05]}, "own_bonds_Å": {"C1–C2": 1.39, "C2–C4": 1.36, "C4–C6": 1.44, "C6–C8": 1.37, "C8–C10": 1.43}, "bader_charge_e": -0.44, "bader_charges_e": {"C1": -0.32, "C2": -0.15, "C4": 0.07, "C6": 0.03, "C8": 0.03, "C10": -0.33}, "work_function_eV": {"the_layer_alone": 6.13, "with_it": 5.03}, "wavenumbers_cm-1": "648i 116 194 208 307 364 384 417 436 440 493 510 565 630 716 798 819 912 950 1092 1176 1225 1332 1397 1492 1613 1941 3026 3030 3067", "to_the_nearest_spectators_Å": ["H3–O(l) 2.57", "C2–O(l) 2.74", "C10–O(l) 3.20"], "structure_Å": "C1 0.00 0.00 1.29; C2 -1.12 0.21 2.08; H3 -1.89 1.46 1.56; C4 -1.73 -0.23 3.21; H5 -1.04 -0.56 3.99; C6 -3.13 -0.35 3.53; H7 -3.34 -0.35 4.60; C8 -4.20 -0.58 2.71; H9 -5.18 -0.69 3.20; C10 -4.22 -0.75 1.29; Ir(s) -0.08 -1.59 0.01; Ir(s) -1.58 0.84 0.07; Ir(s) 1.20 0.78 -0.06; Ir(s) -5.60 -1.54 0.00; Ir(s) -2.92 -1.57 -0.04; Ir(s) -4.28 0.77 -0.06; O(l) -4.28 2.36 1.25; O(l) -1.52 -2.38 1.26; O(l) -7.01 -2.32 1.28"}}, "run_times": ["a search for a fragment's layers with the learned potential PET-MAD (114 atoms): 1,346 s on 16 vCPUs (AMD EPYC).", "anneals by molecular dynamics, and relaxations with a learned potential, and not DFT (102 atoms): 136 s on one shared H100.", "relaxations with a learned potential, and not DFT (102 atoms): 1 s on one shared H100.", "rev-vdW-DF2 relaxation of a slab in our DFT code, 4 runs (102 atoms): 75 to 103 s each on 16 vCPUs (AMD EPYC).", "rev-vdW-DF2 single point on a slab in our DFT code, with a search for lower electronic states, 4 runs (102 to 112 atoms): 47 to 1,516 s each on 16 vCPUs (AMD EPYC, Intel Xeon).", "a search for a fragment's poses with the learned potential PET-MAD (106 atoms): 338 s on 16 vCPUs (AMD EPYC).", "a search for a step's saddles with the learned potential PET-MAD, 2 runs (106 to 112 atoms): 600 to 907 s each on 16 vCPUs (AMD EPYC).", "a search for a fragment's poses among spectators with the learned potential PET-MAD (112 atoms): 381 s on 16 vCPUs (AMD EPYC).", "rev-vdW-DF2 search for a saddle and its ends in our DFT code, with the learned potential PET-MAD choosing the steps (112 atoms): 5,990 s on 16 vCPUs (Intel Xeon).", "r²SCAN+rVV10 single point on a slab in our DFT code, with a search for lower electronic states, 2 runs (102 to 112 atoms): 497 to 536 s each on 16 vCPUs (Intel Xeon).", "optB88-vdW single point on a slab in our DFT code, with a search for lower electronic states, 2 runs (102 to 112 atoms): 97 to 118 s each on 16 vCPUs (AMD EPYC, Intel Xeon).", "RPBE single point on a slab in our DFT code, with a search for lower electronic states, 2 runs (102 to 112 atoms): 68 to 74 s each on 16 vCPUs (AMD EPYC).", "rev-vdW-DF2 force constants of an adsorbate by finite differences in our DFT code, 2 runs (112 atoms): 720 to 1,162 s each on 16 vCPUs (AMD EPYC)."]}